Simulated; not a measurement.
{"material": "amorphous SiO₂/largely crystalline HfO₂ with an oxide layer of 75% Sr and 25% Ca", "family": "dipole layers between amorphous silica and largely crystalline hafnia", "design": {"dopant": "Sr", "codopant": "Ca", "share": 25}, "added_cations_1e14_per_cm2": {"Ca": 1.81, "Sr": 5.44}, "method": "Learned potentials made this structure. NEP89 quenched the two films, and PET-MAD relaxed them, and then, with every mass set to 25 u, melted the middle of the stack at 5000 K, held it at 3200 K for 4.5 ps, cooled it to 1400 K in 9 ps and then to 100 K, and relaxed it. r²SCAN at 500 eV (PAW, Γ point, dipole correction) then relaxed it for up to 12 steps, towards 0.12 eV/Å. Atoms tagged 0 stayed where the potentials put them, and those tagged 2 moved as one body. The undoped stacks' and crystalline oxides' values were calculated beforehand in the DFT code, with the same PAW files. A threshold shift is the vacuum step of a blank, which is the same stack with a layer of HfO₂, less this stack's.", "check_against_measurements": "This method missed its check: for six elements, differences between mean shifts were 0.32 V off, where 0.25 was allowed and predicting no change gives 0.44. That supports a large change's direction, and not its size. The other quantities are unchecked. No measured shift was compared for Ca. Measured with Sr alone, in other stacks: the most negative of five caps of unknown dose (Kirsch et al., Applied Physics Letters, 2008), whose shifts were 0.25 to 0.6 V in size (Sivasubramani et al., VLSI Symposium 2007).", "limits": "There is no silicon channel, gate metal or fixed charge, and the layer was put at the interface by hand. The potentials have no explicit long-range electrostatics. PET-MAD's energies favour large dipoles more than r²SCAN's do, so it probably exaggerates differences between layers. The slab's free faces can set its gap. The melt's height is fixed by an assumed volume for each oxide, which the added thickness mostly repeats.", "note": "This is one small glass. Its step scatters from glass to glass by 0.6 to 1.2 V, depending on the layer, so only the mean of many is a prediction. A state's shares are as the DFT code divides it among the atoms, and another division would give other shares.", "zero_of_the_shifts": "The blank only adds HfO₂ to HfO₂, which should shift nothing, yet its vacuum step lies 0.26 ± 0.05 V from that of the stack with no layer, for an unknown cause. So the zero of these shifts is unsure by about that much, and those from the blank were mostly more negative than the measured ones.", "threshold_shift_of_all_cells_V": {"mean": -1.085, "standard_error": 0.088, "cells": 127, "mean_from_the_stack_with_no_layer": -0.816}, "r2SCAN": {"vacuum_step_hafnia_less_silica_eV": -0.556, "slab_gap_eV": 3.914, "highest_filled_state_shares": {"O": 0.95, "Si": 0.0, "Hf": 0.04, "Sr": 0.0, "Ca": 0.0}, "lowest_empty_state_shares": {"O": 0.54, "Si": 0.03, "Hf": 0.22, "Sr": 0.16, "Ca": 0.05}, "threshold_shift_V": -0.212, "largest_force_left_eV_per_angstrom": 0.177, "dopants": {"Ca": {"effective_coordination_number": 4.78, "oxygen_bond_angstrom": 2.3, "share_of_its_oxygens_on_Si": 1.0, "share_of_its_oxygens_on_Hf": 0.11}, "Sr": {"effective_coordination_number": 5.38, "oxygen_bond_angstrom": 2.539, "share_of_its_oxygens_on_Si": 0.6, "share_of_its_oxygens_on_Hf": 0.5}}, "Si_O_Si_bridges": 40, "oxygens_on_one_Si": 16, "O_O_bonds": 0}, "structure_from_the_learned_potentials": {"cell_angstrom": [10.5, 10.5, 29.0], "elements": "O Si Si O O Si Si O O Si O O O O O O Si Si O O O O O Si O O O O O Si O O Si Si Si O O O O O Si O Si O O Si O Si O O O O O O Si Si Si O Si O Si O O O O O Si Si Si O O O O O Hf O O O O O Hf O Hf O Hf O O O O Hf O O O O O Hf O Hf Hf O Hf O O Hf Hf O O O O Hf O O Hf O O Hf Hf O Hf Hf O Hf Hf O O O Hf O O O O Hf O Hf O O Hf Hf O O O O O O Sr Sr Sr O O O Sr Sr O O O O O Ca Ca Sr", "tags": "1000100101101101111100110000111110100111001011001001100111001011001001112222122121212212112222211222212112121122122112121111112121122112221111111111111111111111", "positions_angstrom": [[2.478, 1.914, 10.726], [0.858, 0.258, 6.596], [0.683, 7.931, 6.249], [0.767, 7.976, 7.879], [8.744, 5.695, 17.148], [5.648, 7.048, 6.503], [1.409, 3.101, 6.662], [3.799, 8.693, 12.148], [6.904, 7.275, 5.451], [5.727, 3.143, 10.061], [10.412, 0.04, 12.265], [8.52, 2.298, 8.124], [6.894, 2.003, 10.356], [5.963, 10.44, 12.079], [2.857, 6.079, 7.968], [5.707, 8.877, 14.061], [2.445, 8.178, 11.398], [6.245, 10.447, 13.749], [9.091, 5.881, 11.582], [2.095, 9.055, 10.1], [10.346, 3.455, 6.403], [1.143, 9.414, 5.715], [1.153, 5.018, 13.322], [9.533, 10.253, 10.988], [4.306, 6.373, 5.847], [8.108, 4.556, 6.902], [7.948, 8.412, 7.536], [8.141, 2.042, 5.651], [8.234, 9.405, 11.471], [8.393, 2.374, 9.729], [7.601, 4.041, 15.181], [2.626, 6.688, 10.74], [5.07, 7.89, 12.911], [8.178, 8.204, 5.915], [6.686, 9.303, 11.123], [1.36, 10.481, 8.119], [1.685, 6.778, 5.721], [4.427, 2.709, 9.132], [6.361, 9.438, 9.548], [1.4, 8.237, 12.646], [8.206, 0.493, 6.204], [6.148, 6.028, 7.651], [8.696, 5.144, 15.597], [6.993, 0.261, 7.299], [2.132, 3.322, 14.962], [1.334, 8.937, 14.246], [1.627, 2.932, 8.249], [8.802, 3.104, 6.728], [10.082, 9.232, 9.845], [5.395, 8.51, 7.232], [6.852, 3.969, 9.154], [9.241, 3.689, 10.219], [2.734, 4.402, 10.015], [9.749, 0.4, 6.719], [2.838, 5.842, 6.374], [2.785, 2.827, 9.487], [9.487, 5.305, 10.158], [2.025, 7.919, 15.234], [6.639, 9.308, 7.968], [1.596, 1.596, 6.028], [0.717, 3.756, 14.281], [2.412, 4.269, 6.089], [4.697, 6.392, 13.307], [9.237, 1.115, 10.233], [9.667, 7.594, 5.725], [8.064, 9.692, 5.21], [2.107, 5.765, 9.426], [0.899, 9.18, 8.97], [7.376, 5.182, 8.22], [8.473, 5.984, 9.065], [10.295, 4.517, 15.519], [0.499, 5.682, 9.565], [4.63, 6.465, 21.979], [4.3, 8.214, 23.79], [3.152, 9.965, 23.364], [7.109, 4.715, 23.744], [0.823, 6.176, 17.964], [9.554, 8.218, 23.787], [7.152, 9.968, 21.784], [0.844, 2.929, 18.08], [0.488, 1.215, 22.257], [0.728, 4.68, 20.093], [5.745, 4.714, 22.265], [8.543, 1.191, 19.908], [3.155, 2.965, 23.361], [1.857, 4.72, 23.74], [3.558, 6.383, 17.955], [7.158, 6.459, 21.782], [6.046, 2.871, 18.141], [7.503, 9.901, 19.544], [4.628, 2.965, 21.971], [4.626, 9.968, 21.979], [9.879, 6.469, 21.974], [1.856, 1.215, 23.73], [9.553, 4.72, 23.79], [2.022, 9.91, 19.619], [10.045, 1.153, 16.095], [8.408, 6.465, 23.367], [5.743, 1.217, 22.269], [9.551, 1.211, 23.785], [8.406, 2.966, 23.372], [3.53, 10.023, 18.051], [1.902, 2.969, 21.778], [2.114, 2.928, 19.678], [4.744, 4.673, 18.563], [7.158, 2.966, 21.786], [3.57, 2.88, 18.056], [9.878, 2.969, 21.982], [0.734, 1.224, 20.091], [9.947, 1.158, 18.292], [9.872, 9.965, 21.969], [7.112, 8.215, 23.736], [10.042, 4.566, 18.324], [1.902, 9.962, 21.777], [1.907, 6.465, 21.777], [7.46, 2.922, 19.658], [7.376, 6.48, 19.675], [4.297, 1.22, 23.79], [4.738, 8.212, 18.496], [3.155, 6.464, 23.365], [5.985, 8.202, 20.12], [4.72, 1.162, 18.663], [2.009, 6.486, 19.599], [5.996, 6.434, 18.204], [3.255, 1.19, 19.995], [0.869, 10.185, 18.008], [0.493, 4.719, 22.263], [5.963, 9.966, 18.2], [1.859, 8.217, 23.734], [8.542, 4.79, 19.724], [0.837, 8.187, 20.087], [8.406, 9.964, 23.366], [7.109, 1.219, 23.745], [9.882, 0.588, 14.168], [8.456, 8.071, 19.337], [4.299, 4.711, 23.784], [0.492, 8.219, 22.259], [5.741, 8.216, 22.265], [6.188, 7.842, 11.691], [8.557, 10.27, 17.848], [5.993, 4.64, 20.128], [8.762, 2.899, 18.016], [7.81, 0.298, 14.136], [6.025, 1.235, 20.16], [9.885, 8.273, 17.197], [2.247, 5.744, 15.943], [7.02, 5.166, 12.889], [10.23, 8.993, 14.571], [5.281, 3.878, 11.424], [3.261, 4.707, 19.876], [2.117, 1.312, 16.301], [3.395, 0.85, 12.577], [10.377, 2.514, 13.685], [8.538, 6.35, 14.554], [5.27, 1.007, 14.43], [3.298, 8.168, 19.815], [1.762, 0.005, 14.243], [10.152, 6.813, 13.189], [3.291, 4.849, 12.242], [7.344, 1.904, 16.108]]}, "structure_after_r2SCAN": {"cell_angstrom": [10.5, 10.5, 29.0], "elements": "O Si Si O O Si Si O O Si O O O O O O Si Si O O O O O Si O O O O O Si O O Si Si Si O O O O O Si O Si O O Si O Si O O O O O O Si Si Si O Si O Si O O O O O Si Si Si O O O O O Hf O O O O O Hf O Hf O Hf O O O O Hf O O O O O Hf O Hf Hf O Hf O O Hf Hf O O O O Hf O O Hf O O Hf Hf O Hf Hf O Hf Hf O O O Hf O O O O Hf O Hf O O Hf Hf O O O O O O Sr Sr Sr O O O Sr Sr O O O O O Ca Ca Sr", "tags": "1000100101101101111100110000111110100111001011001001100111001011001001112222122121212212112222211222212112121122122112121111112121122112221111111111111111111111", "positions_angstrom": [[2.502, 1.853, 10.681], [0.858, 0.258, 6.596], [0.683, 7.931, 6.249], [0.767, 7.976, 7.879], [8.798, 5.132, 17.148], [5.648, 7.048, 6.503], [1.409, 3.101, 6.662], [3.839, 8.575, 12.012], [6.904, 7.275, 5.451], [5.765, 3.065, 10.017], [10.608, -0.156, 12.185], [8.52, 2.298, 8.124], [6.959, 1.951, 10.311], [5.904, 10.358, 12.1], [2.857, 6.079, 7.968], [5.603, 8.686, 14.017], [2.49, 8.051, 11.29], [6.138, 10.243, 13.768], [9.115, 5.867, 11.576], [2.096, 8.997, 10.063], [10.346, 3.455, 6.403], [1.143, 9.414, 5.715], [1.142, 4.532, 13.146], [9.611, 10.229, 10.956], [4.306, 6.373, 5.847], [8.108, 4.556, 6.902], [7.948, 8.412, 7.536], [8.141, 2.042, 5.651], [8.245, 9.519, 11.469], [8.466, 2.344, 9.732], [7.607, 3.923, 14.935], [2.737, 6.591, 10.632], [5.065, 7.757, 12.785], [8.178, 8.204, 5.915], [6.707, 9.299, 11.122], [1.36, 10.481, 8.119], [1.685, 6.778, 5.721], [4.465, 2.62, 9.088], [6.371, 9.438, 9.55], [1.435, 7.911, 12.493], [8.206, 0.493, 6.204], [6.148, 6.028, 7.651], [8.779, 4.843, 15.533], [6.993, 0.261, 7.299], [2.056, 2.673, 14.592], [1.427, 8.509, 14.109], [1.627, 2.932, 8.249], [8.802, 3.104, 6.728], [10.04, 9.213, 9.77], [5.395, 8.51, 7.232], [6.852, 3.969, 9.154], [9.253, 3.688, 10.22], [2.786, 4.326, 9.947], [9.749, 0.4, 6.719], [2.838, 5.842, 6.374], [2.822, 2.754, 9.442], [9.506, 5.298, 10.148], [1.787, 7.218, 14.968], [6.639, 9.308, 7.968], [1.596, 1.596, 6.028], [0.63, 3.264, 14.06], [2.412, 4.269, 6.089], [4.72, 6.243, 13.131], [9.374, 1.142, 10.265], [9.667, 7.594, 5.725], [8.064, 9.692, 5.21], [2.132, 5.687, 9.39], [0.899, 9.18, 8.97], [7.376, 5.182, 8.22], [8.488, 5.973, 9.058], [10.315, 4.067, 15.375], [0.527, 5.631, 9.562], [4.835, 5.749, 21.653], [4.505, 7.499, 23.464], [3.356, 9.249, 23.038], [7.314, 3.999, 23.418], [0.983, 5.492, 17.694], [9.758, 7.502, 23.461], [7.357, 9.253, 21.458], [1.022, 2.279, 17.797], [0.693, 0.5, 21.932], [0.94, 3.98, 19.794], [5.95, 3.999, 21.94], [8.73, 0.519, 19.615], [3.36, 2.249, 23.036], [2.062, 4.005, 23.414], [3.702, 5.695, 17.653], [7.362, 5.743, 21.456], [6.212, 2.219, 17.845], [7.69, 9.203, 19.243], [4.833, 2.249, 21.645], [4.831, 9.252, 21.654], [10.084, 5.753, 21.648], [2.06, 0.5, 23.404], [9.757, 4.005, 23.464], [2.212, 9.223, 19.279], [10.188, 0.681, 15.855], [8.613, 5.75, 23.041], [5.948, 0.502, 21.943], [9.755, 0.495, 23.46], [8.611, 2.25, 23.046], [3.715, 9.319, 17.734], [2.107, 2.253, 21.452], [2.318, 2.237, 19.37], [4.914, 3.996, 18.273], [7.363, 2.25, 21.46], [3.744, 2.212, 17.739], [10.083, 2.254, 21.656], [0.936, 0.529, 19.769], [10.107, 0.489, 18.013], [10.077, 9.25, 21.643], [7.316, 7.499, 23.41], [10.229, 3.894, 18.111], [2.107, 9.247, 21.451], [2.112, 5.749, 21.452], [7.639, 2.239, 19.375], [7.598, 5.764, 19.303], [4.502, 0.504, 23.464], [4.941, 7.519, 18.198], [3.359, 5.748, 23.039], [6.192, 7.48, 19.797], [4.92, 0.452, 18.32], [2.214, 5.815, 19.299], [6.148, 5.738, 17.874], [3.459, 0.495, 19.647], [1.06, 9.554, 17.664], [0.698, 4.004, 21.937], [6.155, 9.242, 17.894], [2.064, 7.502, 23.408], [8.754, 4.062, 19.535], [1.034, 7.501, 19.742], [8.611, 9.249, 23.04], [7.313, 0.504, 23.419], [9.752, 0.175, 14.029], [8.655, 7.389, 19.081], [4.504, 3.995, 23.459], [0.697, 7.503, 21.933], [5.945, 7.501, 21.94], [6.275, 7.799, 11.653], [8.773, 9.567, 17.576], [6.197, 3.956, 19.801], [8.929, 2.265, 17.739], [7.722, -0.031, 14.119], [6.214, 0.527, 19.82], [10.067, 7.616, 16.937], [2.342, 5.107, 15.735], [7.058, 5.123, 12.791], [10.325, 8.722, 14.371], [5.306, 3.754, 11.399], [3.458, 4.017, 19.59], [2.308, 0.777, 16.098], [3.312, 0.786, 12.583], [10.085, 2.166, 13.529], [8.783, 6.214, 14.721], [5.238, 0.829, 14.504], [3.499, 7.482, 19.512], [2.199, -0.614, 14.172], [10.36, 6.418, 13.244], [3.313, 4.676, 12.133], [7.459, 1.77, 15.825]]}, "run_times": ["melt and quench of 2 cells with the learned potential PET-MAD, 64 runs (160 atoms): 2,532 to 5,174 s each on 4 vCPUs (AMD EPYC, Intel Xeon).", "r²SCAN relaxation, 127 runs (160 atoms): 103 to 1,049 s each on 16 vCPUs (AMD EPYC, Intel Xeon).", "HSE06 single point, 4 runs (160 atoms): 415 to 643 s each on 16 vCPUs (AMD EPYC)."]}